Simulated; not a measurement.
{"step": "Al(CH3CH(CH2)CH3)F* → AlF* + CH3CH(CH2)CH3*", "abbreviations": {"CH3CH(CH2)CH3": "isobutyl, C4H9"}, "face": "IrAl(110)", "about": "Part of a network of reactions for the thermal atomic layer deposition of IrAl on itself. The slab was cut from the crystal at rev-vdW-DF2's lattice (a = 3.006 Å), and is 6.5 Å thick, with its lowest 50% of atoms held and Al and Ir outermost. In rev-vdW-DF2 it had the lowest surface energy, by only 1 to 3%, of 8 endings of 5 low-index faces that aren't polar, each in its smallest cell, at chemical potentials midway between those of the film's equilibria with its two neighbouring solids. In rev-vdW-DF2's tests of this slab with Cl, CO and an adatom, a finer k-mesh than the energies' moved an energy of adsorption by up to 0.04 eV (2.2%), a wider cell (where the site was the same) by 0.02 eV (1.0%), and more held layers by 0.08 eV (4.1%), where the percentages are of those energies' mean size.", "method": "Plane-wave PAW DFT in our DFT code. rev-vdW-DF2 made the structures and vibrations, from starts that learned potentials proposed, and r²SCAN+rVV10, optB88-vdW and RPBE are single points on those structures. optB88-vdW is close kin to rev-vdW-DF2, so their agreement shows little, and RPBE has no dispersion, so it binds large fragments too weakly. A star marks what is adsorbed. Each fragment is alone in its cell on a clean face, where a film that grows is crowded and rough. Energies are electronic, with no zero-point energy unless they say so. The slab is Al32Ir32, with its lowest 32 atoms held, in a cell of 1.02 nm² by 25 Å, with a dipole correction. Its k-mesh is 2×2 shifted for structures and 3×3 for energies, which are extrapolated from a Gaussian smearing of 0.2 eV. Each energy had a search for lower electronic states. rev-vdW-DF2's also tested for a magnet, and the other methods have spin only where it found one. Wavenumbers are with the slab held still, so by the reduced mass the stretch of a bond to one of its atoms is too low, by up to about half where that atom is much the lighter. Reactants and products are each at their lowest found, and apart, from runs that aren't among those timed here. Atoms count as bonded within 1.22 times the sum of their covalent radii plus 0.1 Å, and hollows of different stacking aren't told apart.", "search": "The learned potential PET-MAD began 18 scans and 40 guesses with the bonds half made, and refined the lowest, which it also tried at 24 other places. Another learned potential climbed from 32 copies of the lowest tops. DFT tried 3 of the lowest paths, and a lower one may exist. Moves between sites and conformers are taken to be faster than the step. One calculator jumped between all these structures, which is the likely cause of any warning on its trajectory's energy.", "known_errors": ["Against 15 barriers of small molecules on Ru, Rh, Ir and NiAl, derived from measurements (three are those of functionals that match molecular beams, one of them RPBE), the mean absolute error was 0.41 eV (46% of the mean size) in rev-vdW-DF2, 0.50 (55%) in r²SCAN+rVV10, 0.35 (39%) in optB88-vdW and 0.16 (18%) in RPBE. On average rev-vdW-DF2 put the 7 from the gas 0.56 eV (77%) too low, the 5 splittings on the surface 0.29 eV (31%) too low and the 3 recombinations 0.28 eV (22%) too high. In rev-vdW-DF2, 29 differences between them of over 0.2 eV (0.87 on average) were 58% off, and 86% had the right sign. So rev-vdW-DF2 missed our pass mark (0.2 eV and 25%, with differences under 50% off and 85% right in sign). RPBE met it. Trends between faces are barely tested. No measured case had a halogen, a precursor or a large ligand, or was on Mo or a silicide.", "In all 26 whole reactions that were checked against tabulated enthalpies (of metal halides, carbonyls and RuO₄), all four methods put the way from the gaseous precursor to the film too far uphill, by a mean 1.6 to 1.9 eV a molecule (47% to 57% of the mean size). Their spread doesn't show this error, and how it's shared among the steps is unknown.", "A random 162 steps were searched again on PET-MAD alone, about three times as hard and from another seed. In rev-vdW-DF2 its top was over 0.1 eV lower (about 14% of a typical barrier) in 24, and that much higher in 11. Only 10 of the lower ones were converged saddles that lead to the products, and those were at most 0.5 eV lower.", "As a test of the program alone, VASP made r²SCAN+rVV10 single points on the same structures for 1099 steps of smaller fragments without spin. Its barriers differed from our DFT code's by a mean 0.004 eV (0.6% of their mean size), and by at most 0.03."], "outcome": "The top is a saddle that was converged on DFT's forces, with a negative curvature along its mode. DFT relaxations from its two sides gave the structures before and after it. Those could stop at 0.05 eV/Å, so either may be a shelf and no true minimum.", "top_above_the_reactants_eV": {"rev-vdW-DF2": 0.68, "r²SCAN+rVV10": 0.57, "optB88-vdW": 0.8, "RPBE": 1.02, "range": "0.45 eV, 59% of their mean size (0.23 eV without RPBE)"}, "reaction_energy_eV": {"rev-vdW-DF2": -0.06, "r²SCAN+rVV10": -0.14, "optB88-vdW": 0.06, "RPBE": 0.06, "range": "0.20 eV, of values near zero (0.20 eV without RPBE)", "signs": "differ"}, "rates": {"about": "By transition-state theory, at kT/h over the highest in free energy of the top and the two sides, with no tunnelling, diffusion or count of equivalent paths. Where two fragments meet, a constant is per site, and is to be multiplied by both coverages. The adsorbate's atoms vibrate harmonically on a rigid slab, with imaginary modes and those under 50 cm⁻¹ raised to that, which understates the entropy of what is loosely bound.", "°C": [200, 300, 400], "forward": {"rev-vdW-DF2_zero_point_change_to_the_top_eV": -0.1, "rev-vdW-DF2_prefactor_over_the_top_at_300_°C_per_s": "1.4e+12", "log10_rate_constant_per_s": {"rev-vdW-DF2": [5.9, 7.0, 7.8], "r²SCAN+rVV10": [7.1, 8.0, 8.6], "optB88-vdW": [4.7, 6.0, 6.9], "RPBE": [2.2, 4.0, 5.2], "range": [4.9, 4.0, 3.4], "range_without_RPBE": [2.4, 2.0, 1.7]}}, "backward": {"rev-vdW-DF2_zero_point_change_to_the_top_eV": -0.08, "rev-vdW-DF2_prefactor_over_the_top_at_300_°C_per_s": "1.1e+12", "log10_rate_constant_per_s": {"rev-vdW-DF2": [4.9, 6.1, 7.0], "r²SCAN+rVV10": [5.3, 6.5, 7.3], "optB88-vdW": [5.0, 6.3, 7.1], "RPBE": [2.6, 4.2, 5.4], "range": [2.7, 2.3, 1.9], "range_without_RPBE": [0.4, 0.4, 0.3]}}}, "in_rev-vdW-DF2": {"apart": {"Al(CH3CH(CH2)CH3)F*": "Al to 2 Al and 2 Ir; F to 1 Al", "AlF*": "Al to 2 Al and 2 Ir", "CH3CH(CH2)CH3*": "C to 1 Ir"}, "along_the_path": {"before": {"eV_against_the_top_on_the_structures_mesh": -0.74, "parting_Al1–C2_Å": 1.97, "bonded": "Al to 2 Al and 2 Ir; F to 1 Al"}, "top": {"eV_against_the_top_on_the_structures_mesh": 0.0, "parting_Al1–C2_Å": 2.67, "bonded": "Al to 2 Al and 2 Ir; C to 1 Al"}, "after": {"eV_against_the_top_on_the_structures_mesh": -0.75, "parting_Al1–C2_Å": 4.24, "bonded": "Al to 2 Al and 2 Ir; C to 1 Ir"}}, "at_the_top": {"bonds_to_the_slab_Å": {"Al1–Ir(s)": [2.45, 2.48], "Al1–Al(s)": [2.64, 3.0], "C2–Al(s)": [2.12]}, "own_bonds_Å": {"C2–H3": 1.14, "C2–C5": 1.54, "C5–H6": 1.16, "C5–C7": 1.53, "C5–C11": 1.52, "Al1–F15": 1.67}, "bader_charge_e": 0.56, "bader_charges_e": {"Al1": 2.08, "C2": -0.68, "C5": 0.06, "C7": 0.02, "C11": 0.01, "F15": -0.88}, "work_function_eV": {"clean": 5.22, "with_it": 4.99}, "d_band_centre_of_the_bonded_atoms_when_clean_eV": -1.69, "largest_move_of_a_slab_atom_Å": 0.11, "wavenumbers_cm-1": "144i 62 80 96 103 118 162 182 203 236 244 261 305 374 406 467 540 803 813 874 910 938 966 1029 1105 1125 1165 1212 1252 1329 1344 1365 1422 1424 1439 1446 2275 2439 2864 2918 2922 2981 2983 2998 3005", "structure_Å": "Al1 0.00 0.00 1.77; C2 1.99 -1.75 2.02; H3 2.14 -2.87 1.80; H4 1.21 -1.83 2.81; C5 3.31 -1.24 2.63; H6 4.03 -1.03 1.75; C7 4.02 -2.29 3.49; H8 4.17 -3.23 2.93; H9 4.99 -1.93 3.84; H10 3.40 -2.52 4.37; C11 3.15 0.08 3.37; H12 2.69 0.86 2.73; H13 4.13 0.45 3.71; H14 2.50 -0.05 4.24; F15 -0.20 0.14 3.41; Al(s) -1.91 1.43 -0.06; Al(s) 1.67 -1.08 0.04; Ir(s) -1.03 -1.06 -0.19; Ir(s) 0.72 1.39 -0.16"}}, "run_times": ["a search for a fragment's poses with the learned potential PET-MAD (79 atoms): 602 s on 16 vCPUs (AMD EPYC).", "a search for a step's saddles with the learned potential PET-MAD (79 atoms): 1,163 s on 16 vCPUs (AMD EPYC).", "rev-vdW-DF2 search for a saddle and its ends in our DFT code, with the learned potential PET-MAD choosing the steps, 2 runs (79 atoms): 104 to 1,806 s each on 16 vCPUs (AMD EPYC, Intel Xeon).", "rev-vdW-DF2 relaxation of a slab in our DFT code (64 atoms): 18 s on 16 vCPUs (AMD EPYC).", "rev-vdW-DF2 single point on a slab in our DFT code, with a search for lower electronic states, 3 runs (64 to 79 atoms): 13 to 173 s each on 16 vCPUs (AMD EPYC).", "r²SCAN+rVV10 single point on a slab in our DFT code, with a search for lower electronic states, 2 runs (64 to 79 atoms): 79 to 125 s each on 16 vCPUs (AMD EPYC).", "optB88-vdW single point on a slab in our DFT code, with a search for lower electronic states, 2 runs (64 to 79 atoms): 30 to 59 s each on 16 vCPUs (AMD EPYC, Intel Xeon).", "RPBE single point on a slab in our DFT code, with a search for lower electronic states, 2 runs (64 to 79 atoms): 19 to 29 s each on 16 vCPUs (AMD EPYC).", "searches for saddles and their ends with a learned potential, and not DFT (79 atoms): 20 s on one shared H100.", "rev-vdW-DF2 force constants of an adsorbate by finite differences in our DFT code, 3 runs (79 atoms): 534 to 1,552 s each on 16 vCPUs (Intel Xeon)."]}